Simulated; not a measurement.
{"formula": "MgPd6As4", "space_group": "P-6m2", "property": "relaxed structure and formation energy", "method": {"name": "r²SCAN", "program": "dft", "known_error": "On compounds other than oxides and halides in our tests, it missed measured formation enthalpies by 0.06 eV per atom and volumes by 1.6% on average. Its competing phases and elements may have used any of our builds. Put on one zero, their energies agreed within 0.13 meV per atom in nine of ten, but about one magnetic run in fifty ended in another state."}, "notes": ["A learned potential took the relaxation's first steps, and DFT finished it. No distortion of lower symmetry was looked for, except any that an order of spins or orbitals brings, so the crystal may be unstable against one.", "The hull is built from a list of measured and predicted phases of these elements, in the same method. Most of those were relaxed by a learned potential and then loosely by DFT, which in a few left the potential's cell as it was.", "In our tests the cohesive energies of 22 transition metals missed by 0.4 eV per atom on average, and a compound carries its elements' errors in proportion.", "The states at the Fermi level are averaged over about 0.1 eV.", "A label such as Pd1 counts that element's sites, in the structure's order.", "The formation energy is relative to hcp Mg, fcc Pd (ferromagnetic in r²SCAN, unlike the real metal; the moments lower that metal by about 10 meV per Pd atom) and black As (not its usual form).", "Our list of phases has no other structure of this formula, so none was compared."], "structure": {"cell": {"a": 7.515, "c": 3.72}, "sites": [["Mg", "1a", 0, 0, 0], ["Pd", "3j", 0.5369, 0.4631, 0], ["Pd", "3k", 0.1925, 0.8075, 0.5], ["As", "1c", "1/3", "2/3", 0], ["As", "3k", 0.8191, 0.1809, 0.5]], "relaxed_in": "r²SCAN", "before_relaxation": {"source": "a calculated one from the Alexandria database", "space_group": "P-6m2", "cell": {"a": 7.575, "c": 3.753}, "sites": [["Mg", "1a", 0, 0, 0], ["Pd", "3j", 0.5359, 0.4641, 0], ["Pd", "3k", 0.1928, 0.8072, 0.5], ["As", "1c", "1/3", "2/3", 0], ["As", "3k", 0.8177, 0.1823, 0.5]]}}, "values": {"formation_energy_eV_per_atom": -0.404, "energy_above_hull_meV_per_atom": 53, "cohesive_energy_eV_per_atom": 3.84, "band_gap_eV": 0.0, "states_at_fermi_level_per_eV_per_atom": 0.43, "unenhanced_sommerfeld_coefficient_mJ_per_K2_per_mol_of_atoms": 1.0, "density_g_per_cm3": 8.78, "volume_Å3_per_atom": 16.54, "magnetic_order": "none", "dimensions_of_bonding": 3, "is_polar": false, "nearest_neighbours_Å": {"Pd–As": 2.43, "Mg–As": 3.0}, "neighbours": {"Mg": "6 As at 3.00 Å and 6 Pd at 3.12 Å [MgAs₆ trigonal prism]", "Pd1": "5 As (4 at 2.63 and 1 at 2.65 Å) and 6 Pd (2 at 2.93 and 4 at 3.00 Å)", "Pd2": "4 As (2 at 2.43 and 2 at 2.61 Å), 4 Pd at 3.00 Å and 2 Mg at 3.12 Å [PdAs₄ tetrahedron, angles 91 to 114°]", "As1": "9 Pd (6 at 2.61 and 3 at 2.65 Å)", "As2": "6 Pd (2 at 2.43 and 4 at 2.63 Å) and 2 Mg at 3.00 Å"}, "shortest_distances_of_other_pairs_Å": {"Mg–Mg": 3.72}, "lowest_mixture_of_other_formulas": [{"formula": "MgPd5As", "space_group": "P4/mmm", "share_of_atoms": 0.495, "formation_energy_eV_per_atom": -0.526, "structure_is_by_analogy": true}, {"formula": "PdAs2", "space_group": "Pa-3", "share_of_atoms": 0.424, "formation_energy_eV_per_atom": -0.345, "structure_is_from": "the Materials Project"}, {"formula": "Mg2Pd5As", "space_group": "Pbam", "share_of_atoms": 0.081, "formation_energy_eV_per_atom": -0.615, "structure_is_from": "Alexandria"}], "energy_above_that_mixture_meV_per_atom": 53}, "notes_on_the_results": {"notes": ["Through its 6 As, Mg shares faces with 2 Mg, edges with 12 Pd, and corners with 12 Pd. Through its 5 As, Pd1 shares edges with 2 Mg and 8 Pd, and corners with 4 Mg and 12 Pd (Pd–As–Pd 120 to 135°). Through its 4 As, Pd2 shares edges with 2 Mg and 6 Pd, and corners with 14 Pd (Pd–As–Pd 91 to 139°).", "No lower state came from starting with parallel spins."]}, "run_times": {"relaxation_and_ground_state": ["The learned potential PET-MAD, first guess at the structure, which DFT may not use (11 atoms): 18 s on 4 vCPUs (AMD EPYC).", "r²SCAN single point, 5 runs (11 atoms): from 18 s (250 k-points, light settings) to 45 s (637 k-points) on 4 vCPUs, summing to 2.3 min.", "r²SCAN relaxation (11 atoms, 250 k-points, 6 steps): 13 s on 16 vCPUs (AMD EPYC).", "r²SCAN single point with band energies (11 atoms, 297 k-points, bands at 132 k-points): 16 s on 16 vCPUs (Intel Xeon).", "Together these used 18 vCPU-minutes."]}}